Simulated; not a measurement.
{"molecule": "C2H5", "what": "The cross section and rate for the ionisation of ethyl radical by electrons, with its polarisability, in the gas", "formula": "C2H5", "smiles": "[CH2]C", "about": "Each species is calculated as one molecule in vacuum, in its lowest form found. Molecules are chosen to fill series, and some have never been made.", "series": ["The ions of fluoroethyl radicals, in the gas", "The ions of hydrocarbon radicals, in the gas", "The ions of the methyl radicals CH2X, in the gas"], "method": {"structure": "The lowest form found of the neutral, a doublet, from starts that the learned potential OrbMol-v2 proposed. It was relaxed in ωB97X-D3(BJ), in PySCF.", "cross_section": "The binary-encounter-Bethe (BEB) model of Kim and Rudd (Phys. Rev. A 50, 3954), a formula with no fitted constant, on the binding and kinetic energies of Hartree–Fock orbitals from PySCF 2.15.1. Those are in def2-TZVP. The level with the largest share (100%) of the orbital that ωB97X-D3(BJ)'s ion lacks is moved to ωB97M-V's vertical ionisation energy, as is any that lies above that, and the others keep Hartree–Fock's energies, which are often too deep. The rates depend strongly on those levels, so they're rougher than the peak. It's the total over all the ions that a collision gives, but leaves out excitation followed by autoionisation. Orbitals of like energies are listed together.", "on_G₀W₀'s_levels": "The same sum, on ωB97X-D3(BJ)'s orbitals in that basis, with their binding energies from PySCF's G₀W₀ (density-fitted, by analytic continuation), and with no level moved. Each estimates a band of the photoelectron spectrum, without spin–orbit coupling, though beyond about 20 eV a real band often breaks up into satellites. Levels that DFT puts deeper than 40 eV only keep DFT's energies, and are marked so. A level's make-up is Löwdin's, in the free atoms' orbitals. Each spin has levels of its own, which only roughly stand for the ion's multiplets.", "dipole_and_polarisability": "ωB97M-V without its VV10 term, in PySCF, with all electrons in x2c-TZVPPall and diffuse functions. The polarisability is the electronic part alone, from the dipole in small static fields."}, "checks_against_measurements": ["On 13 measured peak cross sections of main-group molecules (etchants, CO2 and halides of Si, Ga, Ge and Sn), BEB on Hartree–Fock's levels is off by a mean of 1.54 Å² (20.6%), and it misses the limits that were set beforehand (20% in values, 50% in their differences, and 85% of those with the right sign). Its mean signed error is -9.8%, and its largest is 3.71 Å². Its differences between related molecules are 38% off, and 10 of the 11 that are clearly not zero have the right sign. On those 13, BEB on G₀W₀'s levels is off by 22.7%, and misses the limits too. On 7 more (alcohols, oxides of nitrogen and C2H2), which are too few to judge, the two are off by 12.5% and 20.6%, or 16.1% and 19.5% with a rough value for SiMe4.", "The rates, and the cross sections away from the peak, aren't checked.", "On 240 measured photoelectron bands up to 20 eV, of 50 small closed-shell molecules with no metal (matched in order), G₀W₀ is off by a mean of 0.24 eV (1.6%) and at most 1.0 eV, which passes the limit of 3% that was set beforehand. On 58 measured first bands of closed shells, many with heavy atoms, G₀W₀ is off by a mean of 0.15 eV (1.3%) and at most 0.5 eV, which passes the limit of 3% that was set beforehand. Radicals' aren't checked.", "On 16 measured polarisabilities (of hydrides, halides, three metallocenes and OsO4), ωB97M-V is off by a mean of 0.31 Å³ (3.6%), which passes the limit of 6% that was set beforehand, as do its trends. It had no case like this one, so this counts as unchecked."], "vertical_ionisation_energy_eV": {"ωB97M-V": 8.41, "PBE0-D3(BJ)": 8.6, "r²SCAN-D4": 8.68, "B2GP-PLYP-D3(BJ)": 8.5, "CCSD(T)": 8.54}, "Hartree–Fock_orbitals_[binding_eV,kinetic_eV,electrons]": [[9.5, 32.2, 1, "moved to the ionisation energy"], [13.6, 28.1, 2], [14.4, 33.0, 1], [14.8, 25.7, 1], [14.8, 33.0, 1], [15.7, 25.3, 1], [16.7, 24.7, 2], [21.4, 33.0, 1], [22.8, 34.4, 1], [27.0, 35.6, 1], [28.0, 36.3, 1], [305.2, 435.9, 4]], "BEB_cross_section_Å²": {"10 eV": 0.161, "12 eV": 0.358, "15 eV": 0.715, "20 eV": 1.95, "30 eV": 3.85, "50 eV": 5.43, "70 eV": 5.76, "100 eV": 5.59, "200 eV": 4.39, "500 eV": 2.55, "1000 eV": 1.54}, "its_peak": {"eV": 74, "Å²": 5.76}, "BEB_rate_coefficient_for_Maxwellian_electrons_m³_per_s": {"kT = 2 eV": {"value": 1.9e-16, "with_the_methods'_highest_and_lowest_ionisation_energies": [1.6e-16, 1.9e-16]}, "kT = 3 eV": {"value": 1.3e-15, "with_the_methods'_highest_and_lowest_ionisation_energies": [1.1e-15, 1.3e-15]}, "kT = 5 eV": {"value": 7.5e-15, "with_the_methods'_highest_and_lowest_ionisation_energies": [7.1e-15, 7.5e-15]}, "kT = 10 eV": {"value": 3.9e-14, "with_the_methods'_highest_and_lowest_ionisation_energies": [3.8e-14, 3.9e-14]}}, "on_G₀W₀'s_levels": {"G₀W₀_levels_[binding_eV,kinetic_eV,electrons,make-up]": [[8.6, 32.4, 1, "89% C 2p"], [13.2, 28.7, 2, "52% C 2p, 46% H 1s"], [13.8, 33.6, 1, "76% C 2p, 20% H 1s"], [14.1, 33.6, 1, "76% C 2p, 20% H 1s"], [14.3, 26.0, 1, "62% C 2p, 34% H 1s"], [14.9, 25.9, 1, "65% C 2p, 31% H 1s"], [15.9, 25.1, 2, "64% C 2p, 30% H 1s"], [19.9, 34.4, 1, "38% H 1s, 38% C 2s"], [20.6, 35.2, 1, "39% C 2s, 37% H 1s"], [24.1, 36.4, 1, "61% C 2s, 31% H 1s"], [24.6, 37.0, 1, "63% C 2s, 29% H 1s"], [279.4, 435.5, 4, "99% C 1s", "DFT's"]], "BEB_cross_section_Å²": {"10 eV": 0.129, "12 eV": 0.317, "15 eV": 0.76, "20 eV": 2.12, "30 eV": 4.19, "50 eV": 5.83, "70 eV": 6.14, "100 eV": 5.93, "200 eV": 4.64, "500 eV": 2.69, "1000 eV": 1.62}, "its_peak": {"eV": 72, "Å²": 6.14}, "BEB_rate_coefficient_for_Maxwellian_electrons_m³_per_s": {"kT = 2 eV": 1.8e-16, "kT = 3 eV": 1.3e-15, "kT = 5 eV": 7.9e-15, "kT = 10 eV": 4.2e-14}, "agreement": "Its first level, at 8.63 eV, is 3% above ωB97M-V's vertical ionisation energy. Its peak is 7% above that on Hartree–Fock's levels, and its rate at kT = 3 eV is within 1% of theirs."}, "in_ωB97M-V": {"dipole_moment_D": 0.32, "mean_polarisability_Å³": 4.24}, "atoms_in_ωB97X-D3(BJ)_Å": "C 0.000 0.000 0.000; C -1.473 0.021 0.199; H 0.440 0.338 -0.930; H 0.652 -0.471 0.725; H -1.946 -0.897 -0.181; H -1.941 0.857 -0.329; H -1.737 0.093 1.258", "run_times": ["ωB97X-D3(BJ) relaxations of a neutral species, with its vibrations, and its single points in four functionals and with spin–orbit coupling, and its ions at that structure, its Hartree–Fock orbitals and its dipole in small fields, in PySCF (7 atoms): 108 s on 4 vCPUs (AMD EPYC).", "ωB97X-D3(BJ) single points of a neutral and its cation, with the neutral's Hartree–Fock orbitals and G0W0 levels, in PySCF (7 atoms): 12 s on 4 vCPUs (AMD EPYC)."]}